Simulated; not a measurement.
{"material": "amorphous Hf₀.₇Sm₀.₃O₁.₈₅ on GaN", "family": "amorphous insulators on GaN and silicon carbide", "design": {"channel": "GaN", "host": "Hf", "guest": "Sm", "share": 0.3, "nitrogen": 0}, "what": "one periodic stack of amorphous Hf₀.₇Sm₀.₃O₁.₈₅ and GaN(0001), with two interfaces", "formula": "Ga120Hf24Sm10H18N120O72", "method": "Quenched from the melt with the learned potential PET-MAD, and partly relaxed in r²SCAN (our DFT code) with the channel's inner planes held. The barriers use this stack's line-up, HSE06 edges for the channel, and dielectric-dependent PBE0 edges for the vibrating glass. The channel is two mirrored halves, whose backs are capped with hydrogen and face each other across a gap.", "check_against_measurements": {"summary": "Barriers for holes were compared with 18 photoemission values from three groups, mostly of simple oxides on GaN. A change of insulator within one group's values was 0.63 eV off, against 1.03 eV for predicting no change, but among the metal oxides alone it was hardly better than predicting no change. Barriers for electrons failed the same check (1.6 eV off, no better than no change), and oxynitrides, the interface's own dipole and the other properties are unchecked.", "properties": {"barrier for holes": {"bar": "missed, with an error in a change of 0.63 eV, where 0.5 was allowed and predicting no change gives 1.03", "least_change_taken_as_resolved": "0.65 eV"}}, "failed": {"barrier for electrons": "an error in a change of 1.63 eV, against a bar of 0.50 and 1.60 for predicting no change"}}, "known_limit": "Against 12 measured cases on GaN and SiC, ten of this method's conduction edges were within about 0.8 eV, as often high as low. MgO's was about 3 eV too low, and that of an oxide of Al and Ti 1.5 eV too high. So a change in the barrier for electrons between insulators was no better than predicting none. Where our DFT code holds a lanthanide's 4f shell in the core, it uses pslibrary's PAW files with an added f projector. That projector was set by agreement with VASP, so a repeat in VASP isn't wholly independent.", "caveats": ["The learned potential treated Sm as Y. DFT has Sm with its 4f shell in the core, so the edges leave out any 4f levels.", "By our own rule, a cell is partly crystallised if its cations' strongest Bragg peak is over half a perfect crystal's. Glassy ones have 0.15 to 0.4 of it, and some lie between.", "The hybrid's gaps of these glasses can miss those of real films by about 2 eV either way. Silica's is 9.9 eV against a measured 8.9 (Afanas'ev and Stesmans, 2000), and MgO's barriers on GaN are 2.3 eV for holes and 0.1 for electrons, against a measured 1.2 and 2.8 (Supardan and colleagues, 2019)."], "against_photoemission": "This very pair wasn't compared. In the check's HfO₂ on GaN, the barrier for holes is 0.31 eV above the median of 2 series of measurements (whose values span 1.3 eV). This design may miss by another amount.", "quench_ps": 13.8, "partly_crystallised": false, "strongest_bragg_peak_of_the_cations": 0.342, "barriers_ev": {"electrons": 1.821, "holes": 1.061}, "r2scan_gap_at_one_k_point_ev": 2.172, "largest_force_left_ev_angstrom": 0.089, "structure_from_learned_potential": {"lattice_angstrom": [[9.567, 5.524, 0.0], [-9.567, 5.524, 0.0], [0.0, 0.0, 44.284]], "sites_fractional": [["Ga", 0.004, 0.5013, 0.6322], ["Ga", 0.1655, 0.83, 0.6345], ["Ga", 0.0, 0.9988, 0.635], ["Ga", 0.1625, 0.3302, 0.6338], ["Ga", 0.3366, 0.6723, 0.6341], ["Ga", 0.3253, 0.1604, 0.6336], ["Ga", 0.5007, 0.4946, 0.6341], ["Ga", 0.6628, 0.8262, 0.6355], ["Ga", 0.4962, 0.007, 0.6319], ["Ga", 0.6657, 0.3315, 0.6237], ["Ga", 0.8311, 0.6686, 0.6334], ["Ga", 0.8283, 0.163, 0.6324], ["N", 0.1681, 0.6668, 0.6184], ["N", 0.3253, 0.9961, 0.6183], ["N", 0.1625, 0.1652, 0.6187], ["N", 0.334, 0.5001, 0.6213], ["N", 0.5031, 0.8391, 0.6196], ["N", 0.4955, 0.3269, 0.6179], ["N", 0.6634, 0.663, 0.6185], ["N", 0.8305, 0.995, 0.6207], ["N", 0.6666, 0.1661, 0.6162], ["N", 0.8342, 0.5015, 0.6197], ["N", 0.9996, 0.8319, 0.6193], ["N", 0.9967, 0.3314, 0.6184], ["Ga", 0.1678, 0.6678, 0.5748], ["Ga", 0.3316, 0.9991, 0.5747], ["Ga", 0.1655, 0.1661, 0.5751], ["Ga", 0.3332, 0.5002, 0.5759], ["Ga", 0.501, 0.834, 0.5754], ["Ga", 0.4969, 0.3325, 0.5737], ["Ga", 0.6662, 0.6667, 0.575], ["Ga", 0.8331, 0.9983, 0.5758], ["Ga", 0.6668, 0.1645, 0.5728], ["Ga", 0.8359, 0.5027, 0.574], ["Ga", 0.0009, 0.8341, 0.5754], ["Ga", 0.9999, 0.3329, 0.5747], ["N", 0.0, 0.5, 0.5605], ["N", 0.1667, 0.8333, 0.5605], ["N", 0.0, 0.0, 0.5605], ["N", 0.1667, 0.3333, 0.5605], ["N", 0.3333, 0.6667, 0.5605], ["N", 0.3333, 0.1667, 0.5605], ["N", 0.5, 0.5, 0.5605], ["N", 0.6667, 0.8333, 0.5605], ["N", 0.5, 0.0, 0.5605], ["N", 0.6667, 0.3333, 0.5605], ["N", 0.8333, 0.6667, 0.5605], ["N", 0.8333, 0.1667, 0.5605], ["Ga", 0.0, 0.5, 0.5163], ["Ga", 0.1667, 0.8333, 0.5163], ["Ga", 0.0, 0.0, 0.5163], ["Ga", 0.1667, 0.3333, 0.5163], ["Ga", 0.3333, 0.6667, 0.5163], ["Ga", 0.3333, 0.1667, 0.5163], ["Ga", 0.5, 0.5, 0.5163], ["Ga", 0.6667, 0.8333, 0.5163], ["Ga", 0.5, 0.0, 0.5163], ["Ga", 0.6667, 0.3333, 0.5163], ["Ga", 0.8333, 0.6667, 0.5163], ["Ga", 0.8333, 0.1667, 0.5163], ["N", 0.1667, 0.6667, 0.5018], ["N", 0.3333, 1.0, 0.5018], ["N", 0.1667, 0.1667, 0.5018], ["N", 0.3333, 0.5, 0.5018], ["N", 0.5, 0.8333, 0.5018], ["N", 0.5, 0.3333, 0.5018], ["N", 0.6667, 0.6667, 0.5018], ["N", 0.8333, 1.0, 0.5018], ["N", 0.6667, 0.1667, 0.5018], ["N", 0.8333, 0.5, 0.5018], ["N", 0.0, 0.8333, 0.5018], ["N", 1.0, 0.3333, 0.5018], ["Ga", 0.1667, 0.6667, 0.4576], ["Ga", 0.3333, 1.0, 0.4576], ["Ga", 0.1667, 0.1667, 0.4576], ["Ga", 0.3333, 0.5, 0.4576], ["Ga", 0.5, 0.8333, 0.4576], ["Ga", 0.5, 0.3333, 0.4576], ["Ga", 0.6667, 0.6667, 0.4576], ["Ga", 0.8333, 1.0, 0.4576], ["Ga", 0.6667, 0.1667, 0.4576], ["Ga", 0.8333, 0.5, 0.4576], ["Ga", 0.0, 0.8333, 0.4576], ["Ga", 1.0, 0.3333, 0.4576], ["N", 0.0, 0.5, 0.4432], ["N", 0.1667, 0.8333, 0.4432], ["N", 0.0, 0.0, 0.4432], ["N", 0.1667, 0.3333, 0.4432], ["N", 0.3333, 0.6667, 0.4432], ["N", 0.3333, 0.1667, 0.4432], ["N", 0.5, 0.5, 0.4432], ["N", 0.6667, 0.8333, 0.4432], ["N", 0.5, 0.0, 0.4432], ["N", 0.6667, 0.3333, 0.4432], ["N", 0.8333, 0.6667, 0.4432], ["N", 0.8333, 0.1667, 0.4432], ["Ga", 0.0, 0.5, 0.399], ["Ga", 0.1667, 0.8333, 0.399], ["Ga", 0.0, 0.0, 0.399], ["Ga", 0.1667, 0.3333, 0.399], ["Ga", 0.3333, 0.6667, 0.399], ["Ga", 0.3333, 0.1667, 0.399], ["Ga", 0.5, 0.5, 0.399], ["Ga", 0.6667, 0.8333, 0.399], ["Ga", 0.5, 0.0, 0.399], ["Ga", 0.6667, 0.3333, 0.399], ["Ga", 0.8333, 0.6667, 0.399], ["Ga", 0.8333, 0.1667, 0.399], ["N", 0.1667, 0.6667, 0.3845], ["N", 0.3333, 1.0, 0.3845], ["N", 0.1667, 0.1667, 0.3845], ["N", 0.3333, 0.5, 0.3845], ["N", 0.5, 0.8333, 0.3845], ["N", 0.5, 0.3333, 0.3845], ["N", 0.6667, 0.6667, 0.3845], ["N", 0.8333, 1.0, 0.3845], ["N", 0.6667, 0.1667, 0.3845], ["N", 0.8333, 0.5, 0.3845], ["N", 0.0, 0.8333, 0.3845], ["N", 1.0, 0.3333, 0.3845], ["H", 0.3333, 1.0, 0.3615], ["H", 0.1667, 0.1667, 0.3615], ["H", 0.3333, 0.5, 0.3615], ["H", 0.5, 0.8333, 0.3615], ["H", 0.6667, 0.6667, 0.3615], ["H", 0.6667, 0.1667, 0.3615], ["H", 0.8333, 0.5, 0.3615], ["H", 0.0, 0.8333, 0.3615], ["H", 1.0, 0.3333, 0.3615], ["Ga", 0.0093, 0.5039, 1.0], ["Ga", 0.174, 0.8386, 0.9976], ["Ga", 0.0004, 0.9972, 0.0011], ["Ga", 0.171, 0.3354, 0.0021], ["Ga", 0.3367, 0.6646, 0.9984], ["Ga", 0.3397, 0.1693, 0.0025], ["Ga", 0.5078, 0.5038, 0.0003], ["Ga", 0.6699, 0.8353, 0.0009], ["Ga", 0.5027, 0.0004, 0.9979], ["Ga", 0.6705, 0.3349, 0.0014], ["Ga", 0.8419, 0.6686, 0.998], ["Ga", 0.8355, 0.1653, 0.0023], ["N", 0.1735, 0.6695, 0.0134], ["N", 0.3391, 0.0015, 0.0144], ["N", 0.1693, 0.1669, 0.0152], ["N", 0.3398, 0.5014, 0.0147], ["N", 0.5001, 0.8329, 0.0137], ["N", 0.5063, 0.338, 0.0151], ["N", 0.6757, 0.6707, 0.0142], ["N", 0.8351, 0.9998, 0.0154], ["N", 0.6676, 0.1665, 0.0147], ["N", 0.8405, 0.5014, 0.0141], ["N", 0.0049, 0.8327, 0.0141], ["N", 0.0027, 0.3346, 0.0148], ["Ga", 0.168, 0.6676, 0.0579], ["Ga", 0.334, 0.9992, 0.0583], ["Ga", 0.1667, 0.1664, 0.059], ["Ga", 0.3347, 0.5009, 0.0587], ["Ga", 0.4994, 0.8333, 0.058], ["Ga", 0.5009, 0.3344, 0.0591], ["Ga", 0.6687, 0.6675, 0.0583], ["Ga", 0.8336, 0.9996, 0.0592], ["Ga", 0.6658, 0.166, 0.0587], ["Ga", 0.8348, 0.5008, 0.0583], ["Ga", 0.0007, 0.8326, 0.0581], ["Ga", 0.0002, 0.3339, 0.059], ["N", 0.0, 0.5, 0.0731], ["N", 0.1667, 0.8333, 0.0731], ["N", 0.0, 0.0, 0.0731], ["N", 0.1667, 0.3333, 0.0731], ["N", 0.3333, 0.6667, 0.0731], ["N", 0.3333, 0.1667, 0.0731], ["N", 0.5, 0.5, 0.0731], ["N", 0.6667, 0.8333, 0.0731], ["N", 0.5, 0.0, 0.0731], ["N", 0.6667, 0.3333, 0.0731], ["N", 0.8333, 0.6667, 0.0731], ["N", 0.8333, 0.1667, 0.0731], ["Ga", 0.0, 0.5, 0.1173], ["Ga", 0.1667, 0.8333, 0.1173], ["Ga", 0.0, 0.0, 0.1173], ["Ga", 0.1667, 0.3333, 0.1173], ["Ga", 0.3333, 0.6667, 0.1173], ["Ga", 0.3333, 0.1667, 0.1173], ["Ga", 0.5, 0.5, 0.1173], ["Ga", 0.6667, 0.8333, 0.1173], ["Ga", 0.5, 0.0, 0.1173], ["Ga", 0.6667, 0.3333, 0.1173], ["Ga", 0.8333, 0.6667, 0.1173], ["Ga", 0.8333, 0.1667, 0.1173], ["N", 0.1667, 0.6667, 0.1318], ["N", 0.3333, 1.0, 0.1318], ["N", 0.1667, 0.1667, 0.1318], ["N", 0.3333, 0.5, 0.1318], ["N", 0.5, 0.8333, 0.1318], ["N", 0.5, 0.3333, 0.1318], ["N", 0.6667, 0.6667, 0.1318], ["N", 0.8333, 1.0, 0.1318], ["N", 0.6667, 0.1667, 0.1318], ["N", 0.8333, 0.5, 0.1318], ["N", 0.0, 0.8333, 0.1318], ["N", 1.0, 0.3333, 0.1318], ["Ga", 0.1667, 0.6667, 0.1759], ["Ga", 0.3333, 1.0, 0.1759], ["Ga", 0.1667, 0.1667, 0.1759], ["Ga", 0.3333, 0.5, 0.1759], ["Ga", 0.5, 0.8333, 0.1759], ["Ga", 0.5, 0.3333, 0.1759], ["Ga", 0.6667, 0.6667, 0.1759], ["Ga", 0.8333, 1.0, 0.1759], ["Ga", 0.6667, 0.1667, 0.1759], ["Ga", 0.8333, 0.5, 0.1759], ["Ga", 0.0, 0.8333, 0.1759], ["Ga", 1.0, 0.3333, 0.1759], ["N", 0.0, 0.5, 0.1904], ["N", 0.1667, 0.8333, 0.1904], ["N", 0.0, 0.0, 0.1904], ["N", 0.1667, 0.3333, 0.1904], ["N", 0.3333, 0.6667, 0.1904], ["N", 0.3333, 0.1667, 0.1904], ["N", 0.5, 0.5, 0.1904], ["N", 0.6667, 0.8333, 0.1904], ["N", 0.5, 0.0, 0.1904], ["N", 0.6667, 0.3333, 0.1904], ["N", 0.8333, 0.6667, 0.1904], ["N", 0.8333, 0.1667, 0.1904], ["Ga", 0.0, 0.5, 0.2346], ["Ga", 0.1667, 0.8333, 0.2346], ["Ga", 0.0, 0.0, 0.2346], ["Ga", 0.1667, 0.3333, 0.2346], ["Ga", 0.3333, 0.6667, 0.2346], ["Ga", 0.3333, 0.1667, 0.2346], ["Ga", 0.5, 0.5, 0.2346], ["Ga", 0.6667, 0.8333, 0.2346], ["Ga", 0.5, 0.0, 0.2346], ["Ga", 0.6667, 0.3333, 0.2346], ["Ga", 0.8333, 0.6667, 0.2346], ["Ga", 0.8333, 0.1667, 0.2346], ["N", 0.1667, 0.6667, 0.249], ["N", 0.3333, 1.0, 0.249], ["N", 0.1667, 0.1667, 0.249], ["N", 0.3333, 0.5, 0.249], ["N", 0.5, 0.8333, 0.249], ["N", 0.5, 0.3333, 0.249], ["N", 0.6667, 0.6667, 0.249], ["N", 0.8333, 1.0, 0.249], ["N", 0.6667, 0.1667, 0.249], ["N", 0.8333, 0.5, 0.249], ["N", 0.0, 0.8333, 0.249], ["N", 1.0, 0.3333, 0.249], ["H", 0.3333, 1.0, 0.2721], ["H", 0.1667, 0.1667, 0.2721], ["H", 0.3333, 0.5, 0.2721], ["H", 0.5, 0.8333, 0.2721], ["H", 0.6667, 0.6667, 0.2721], ["H", 0.6667, 0.1667, 0.2721], ["H", 0.8333, 0.5, 0.2721], ["H", 0.0, 0.8333, 0.2721], ["H", 1.0, 0.3333, 0.2721], ["O", 0.6846, 0.1778, 0.91], ["O", 0.728, 0.8143, 0.8457], ["O", 0.8328, 0.4779, 0.9092], ["O", 0.3427, 0.1829, 0.961], ["Hf", 0.1833, 0.654, 0.7037], ["Hf", 0.8395, 0.8536, 0.8835], ["O", 0.3404, 0.6271, 0.9568], ["Hf", 0.4662, 0.7123, 0.7579], ["O", 0.184, 0.8425, 0.957], ["O", 0.3726, 0.5504, 0.7924], ["O", 0.0274, 0.6737, 0.7251], ["Hf", 0.6462, 0.6311, 0.7023], ["O", 0.9998, 0.8086, 0.8867], ["O", 0.5767, 0.0868, 0.795], ["O", 0.3438, 0.1793, 0.8574], ["O", 0.126, 0.3063, 0.6746], ["O", 0.0195, 0.0389, 0.862], ["O", 0.2193, 0.3432, 0.8472], ["Sm", 0.8542, 0.9729, 0.746], ["O", 0.1479, 0.8058, 0.6766], ["Hf", 0.6317, 0.4078, 0.8189], ["Sm", 0.0757, 0.9315, 0.7855], ["O", 0.5343, 0.4795, 0.8485], ["O", 0.0732, 0.9761, 0.7354], ["O", 0.6328, 0.8644, 0.7356], ["O", 0.9836, 0.1849, 0.7254], ["Sm", 0.5228, 0.2579, 0.6988], ["O", 0.3351, 0.9467, 0.8808], ["O", 0.5394, 0.473, 0.6736], ["O", 0.3439, 0.7164, 0.6745], ["Hf", 0.7011, 0.2183, 0.763], ["O", 0.5047, 0.0622, 0.6709], ["O", 0.2028, 0.6435, 0.9036], ["Hf", 0.3795, 0.3556, 0.8777], ["O", 0.5465, 0.5329, 0.9588], ["O", 0.2243, 0.0679, 0.9104], ["O", 0.5071, 0.9345, 0.8431], ["O", 0.5865, 0.8063, 0.7939], ["O", 0.8796, 0.37, 0.7357], ["Hf", 0.8492, 0.5643, 0.7486], ["Sm", 0.727, 0.0063, 0.8172], ["Sm", 0.5308, 0.9185, 0.6991], ["O", 0.3516, 0.7708, 0.7329], ["O", 0.8227, 0.742, 0.7311], ["Sm", 0.0053, 0.5985, 0.8193], ["O", 0.4537, 0.2643, 0.7956], ["O", 0.8331, 0.1502, 0.8531], ["O", 0.1775, 0.2773, 0.904], ["O", 0.171, 0.3339, 0.9602], ["O", 0.0929, 0.4923, 0.7909], ["O", 0.6819, 0.3473, 0.9589], ["Hf", 0.1745, 0.9893, 0.8684], ["O", 0.3239, 0.1767, 0.6743], ["O", 0.6354, 0.7894, 0.6768], ["Hf", 0.4445, 0.0669, 0.8298], ["O", 0.3756, 0.52, 0.9056], ["O", 0.8309, 0.6874, 0.6748], ["Hf", 0.9658, 0.3185, 0.6956], ["O", 0.5188, 0.0141, 0.9561], ["Hf", 0.2239, 0.5115, 0.8275], ["Hf", 0.683, 0.5075, 0.9308], ["O", 0.0266, 0.4102, 0.8477], ["Hf", 0.999, 0.8249, 0.7006], ["Sm", 0.8061, 0.3303, 0.8688], ["Hf", 0.0469, 0.3408, 0.7609], ["Hf", 0.4085, 0.3853, 0.7684], ["O", 0.605, 0.2425, 0.8455], ["O", 0.1453, 0.4743, 0.7252], ["Hf", 0.5645, 0.6562, 0.8237], ["O", 0.6529, 0.8433, 0.9591], ["O", 0.1968, 0.2936, 0.7681], ["Hf", 0.3655, 0.7824, 0.8732], ["O", 0.0181, 0.9905, 0.6766], ["O", 0.524, 0.8336, 0.906], ["O", 0.7613, 0.4102, 0.7828], ["O", 0.8209, 0.1621, 0.9602], ["O", 0.6899, 0.6772, 0.9079], ["O", 0.4892, 0.5673, 0.7359], ["O", 0.3854, 0.271, 0.7319], ["Sm", 0.1801, 0.1818, 0.7073], ["O", 0.9076, 0.9651, 0.7911], ["Sm", 0.4407, 0.1167, 0.9244], ["Hf", 0.0275, 0.2319, 0.8695], ["O", 0.8072, 0.1747, 0.6732], ["Hf", 0.1668, 0.1574, 0.9418], ["Sm", 0.0473, 0.6989, 0.9263], ["O", 0.8323, 0.0004, 0.9063], ["Hf", 0.1883, 0.472, 0.926], ["O", 0.025, 0.4953, 0.9564], ["O", 0.0033, 0.0085, 0.9601], ["O", 0.8446, 0.1665, 0.7756], ["O", 0.5133, 0.3438, 0.908], ["O", 0.4097, 0.6401, 0.85], ["O", 0.2122, 0.6867, 0.8393], ["Hf", 0.5178, 0.6741, 0.9326], ["O", 0.8528, 0.6474, 0.9566], ["O", 0.5883, 0.1302, 0.7274], ["O", 0.814, 0.5057, 0.8425], ["O", 0.9607, 0.7048, 0.7838], ["Hf", 0.8434, 0.3332, 0.9382], ["O", 0.2201, 0.9543, 0.8232], ["O", 0.6074, 0.5459, 0.7915], ["Hf", 0.6798, 0.0052, 0.9306], ["O", 0.0269, 0.5045, 0.6739], ["O", 0.682, 0.4695, 0.7218], ["O", 0.9822, 0.3351, 0.9058]]}, "structure_after_r2scan": {"lattice_angstrom": [[9.567, 5.524, 0.0], [-9.567, 5.524, 0.0], [0.0, 0.0, 44.284]], "sites_fractional": [["Ga", 0.002, 0.5027, 0.6323], ["Ga", 0.1633, 0.8314, 0.6347], ["Ga", 0.9989, 0.0006, 0.635], ["Ga", 0.1599, 0.3317, 0.634], ["Ga", 0.3337, 0.6725, 0.6342], ["Ga", 0.3246, 0.1626, 0.6336], ["Ga", 0.4989, 0.4976, 0.6347], ["Ga", 0.6624, 0.8286, 0.6351], ["Ga", 0.4943, 0.0086, 0.6313], ["Ga", 0.6654, 0.3325, 0.6239], ["Ga", 0.8277, 0.6696, 0.6341], ["Ga", 0.8269, 0.1649, 0.6321], ["N", 0.1662, 0.6684, 0.6185], ["N", 0.3227, 0.9975, 0.6181], ["N", 0.1614, 0.1673, 0.6187], ["N", 0.3317, 0.501, 0.6211], ["N", 0.5007, 0.8397, 0.6196], ["N", 0.4957, 0.33, 0.6184], ["N", 0.6616, 0.6644, 0.6185], ["N", 0.83, 0.9975, 0.6204], ["N", 0.665, 0.1669, 0.6158], ["N", 0.833, 0.5035, 0.6197], ["N", 0.9972, 0.8326, 0.6195], ["N", 0.995, 0.3333, 0.6181], ["Ga", 0.1676, 0.6681, 0.5749], ["Ga", 0.331, 0.9992, 0.5747], ["Ga", 0.1652, 0.1664, 0.5752], ["Ga", 0.3328, 0.5002, 0.5761], ["Ga", 0.5006, 0.8339, 0.5755], ["Ga", 0.4968, 0.3329, 0.5741], ["Ga", 0.6661, 0.6667, 0.5751], ["Ga", 0.8331, 0.9988, 0.5758], ["Ga", 0.6667, 0.1648, 0.5727], ["Ga", 0.8359, 0.5033, 0.5743], ["Ga", 0.0005, 0.834, 0.5756], ["Ga", 0.9999, 0.3332, 0.5748], ["N", 0.0, 0.5, 0.5605], ["N", 0.1667, 0.8333, 0.5605], ["N", 0.0, 0.0, 0.5605], ["N", 0.1667, 0.3333, 0.5605], ["N", 0.3333, 0.6667, 0.5605], ["N", 0.3333, 0.1667, 0.5605], ["N", 0.5, 0.5, 0.5605], ["N", 0.6667, 0.8333, 0.5605], ["N", 0.5, 0.0, 0.5605], ["N", 0.6667, 0.3333, 0.5605], ["N", 0.8333, 0.6667, 0.5605], ["N", 0.8333, 0.1667, 0.5605], ["Ga", 0.0, 0.5, 0.5163], ["Ga", 0.1667, 0.8333, 0.5163], ["Ga", 0.0, 0.0, 0.5163], ["Ga", 0.1667, 0.3333, 0.5163], ["Ga", 0.3333, 0.6667, 0.5163], ["Ga", 0.3333, 0.1667, 0.5163], ["Ga", 0.5, 0.5, 0.5163], ["Ga", 0.6667, 0.8333, 0.5163], ["Ga", 0.5, 0.0, 0.5163], ["Ga", 0.6667, 0.3333, 0.5163], ["Ga", 0.8333, 0.6667, 0.5163], ["Ga", 0.8333, 0.1667, 0.5163], ["N", 0.1667, 0.6667, 0.5018], ["N", 0.3333, 1.0, 0.5018], ["N", 0.1667, 0.1667, 0.5018], ["N", 0.3333, 0.5, 0.5018], ["N", 0.5, 0.8333, 0.5018], ["N", 0.5, 0.3333, 0.5018], ["N", 0.6667, 0.6667, 0.5018], ["N", 0.8333, 1.0, 0.5018], ["N", 0.6667, 0.1667, 0.5018], ["N", 0.8333, 0.5, 0.5018], ["N", 0.0, 0.8333, 0.5018], ["N", 1.0, 0.3333, 0.5018], ["Ga", 0.1667, 0.6667, 0.4576], ["Ga", 0.3333, 1.0, 0.4576], ["Ga", 0.1667, 0.1667, 0.4576], ["Ga", 0.3333, 0.5, 0.4576], ["Ga", 0.5, 0.8333, 0.4576], ["Ga", 0.5, 0.3333, 0.4576], ["Ga", 0.6667, 0.6667, 0.4576], ["Ga", 0.8333, 1.0, 0.4576], ["Ga", 0.6667, 0.1667, 0.4576], ["Ga", 0.8333, 0.5, 0.4576], ["Ga", 0.0, 0.8333, 0.4576], ["Ga", 1.0, 0.3333, 0.4576], ["N", 0.0, 0.5, 0.4432], ["N", 0.1667, 0.8333, 0.4432], ["N", 0.0, 0.0, 0.4432], ["N", 0.1667, 0.3333, 0.4432], ["N", 0.3333, 0.6667, 0.4432], ["N", 0.3333, 0.1667, 0.4432], ["N", 0.5, 0.5, 0.4432], ["N", 0.6667, 0.8333, 0.4432], ["N", 0.5, 0.0, 0.4432], ["N", 0.6667, 0.3333, 0.4432], ["N", 0.8333, 0.6667, 0.4432], ["N", 0.8333, 0.1667, 0.4432], ["Ga", 0.0, 0.5, 0.399], ["Ga", 0.1667, 0.8333, 0.399], ["Ga", 0.0, 0.0, 0.399], ["Ga", 0.1667, 0.3333, 0.399], ["Ga", 0.3333, 0.6667, 0.399], ["Ga", 0.3333, 0.1667, 0.399], ["Ga", 0.5, 0.5, 0.399], ["Ga", 0.6667, 0.8333, 0.399], ["Ga", 0.5, 0.0, 0.399], ["Ga", 0.6667, 0.3333, 0.399], ["Ga", 0.8333, 0.6667, 0.399], ["Ga", 0.8333, 0.1667, 0.399], ["N", 0.1667, 0.6667, 0.3845], ["N", 0.3333, 1.0, 0.3845], ["N", 0.1667, 0.1667, 0.3845], ["N", 0.3333, 0.5, 0.3845], ["N", 0.5, 0.8333, 0.3845], ["N", 0.5, 0.3333, 0.3845], ["N", 0.6667, 0.6667, 0.3845], ["N", 0.8333, 1.0, 0.3845], ["N", 0.6667, 0.1667, 0.3845], ["N", 0.8333, 0.5, 0.3845], ["N", 0.0, 0.8333, 0.3845], ["N", 1.0, 0.3333, 0.3845], ["H", 0.3333, 1.0, 0.3615], ["H", 0.1667, 0.1667, 0.3615], ["H", 0.3333, 0.5, 0.3615], ["H", 0.5, 0.8333, 0.3615], ["H", 0.6667, 0.6667, 0.3615], ["H", 0.6667, 0.1667, 0.3615], ["H", 0.8333, 0.5, 0.3615], ["H", 0.0, 0.8333, 0.3615], ["H", 1.0, 0.3333, 0.3615], ["Ga", 0.0074, 0.5022, 0.0001], ["Ga", 0.1741, 0.8384, 0.9981], ["Ga", 0.9979, 0.9947, 0.002], ["Ga", 0.1694, 0.334, 0.0029], ["Ga", 0.3354, 0.663, 0.9984], ["Ga", 0.3373, 0.1678, 0.0028], ["Ga", 0.5067, 0.5026, 0.0005], ["Ga", 0.6683, 0.8332, 0.0008], ["Ga", 0.5022, 0.9988, 0.999], ["Ga", 0.6695, 0.334, 0.0018], ["Ga", 0.8409, 0.6675, 0.9979], ["Ga", 0.8343, 0.1638, 0.0026], ["N", 0.1724, 0.6683, 0.0134], ["N", 0.3391, 0.0016, 0.0149], ["N", 0.1674, 0.1652, 0.0157], ["N", 0.3389, 0.5003, 0.0149], ["N", 0.4989, 0.8305, 0.014], ["N", 0.5045, 0.3365, 0.0152], ["N", 0.6748, 0.6694, 0.0142], ["N", 0.8328, 0.9979, 0.0157], ["N", 0.6673, 0.166, 0.0151], ["N", 0.8396, 0.5008, 0.0144], ["N", 0.0044, 0.8311, 0.0144], ["N", 0.0013, 0.3334, 0.0152], ["Ga", 0.1679, 0.6674, 0.0578], ["Ga", 0.334, 0.9993, 0.0585], ["Ga", 0.1665, 0.1662, 0.0592], ["Ga", 0.3348, 0.501, 0.0587], ["Ga", 0.4992, 0.8329, 0.0581], ["Ga", 0.5007, 0.3342, 0.059], ["Ga", 0.6687, 0.6674, 0.0582], ["Ga", 0.833, 0.9993, 0.0593], ["Ga", 0.6658, 0.1661, 0.0588], ["Ga", 0.8347, 0.5009, 0.0583], ["Ga", 0.0005, 0.8321, 0.0582], ["Ga", 0.9999, 0.3338, 0.0591], ["N", 0.0, 0.5, 0.0731], ["N", 0.1667, 0.8333, 0.0731], ["N", 0.0, 0.0, 0.0731], ["N", 0.1667, 0.3333, 0.0731], ["N", 0.3333, 0.6667, 0.0731], ["N", 0.3333, 0.1667, 0.0731], ["N", 0.5, 0.5, 0.0731], ["N", 0.6667, 0.8333, 0.0731], ["N", 0.5, 0.0, 0.0731], ["N", 0.6667, 0.3333, 0.0731], ["N", 0.8333, 0.6667, 0.0731], ["N", 0.8333, 0.1667, 0.0731], ["Ga", 0.0, 0.5, 0.1173], ["Ga", 0.1667, 0.8333, 0.1173], ["Ga", 0.0, 0.0, 0.1173], ["Ga", 0.1667, 0.3333, 0.1173], ["Ga", 0.3333, 0.6667, 0.1173], ["Ga", 0.3333, 0.1667, 0.1173], ["Ga", 0.5, 0.5, 0.1173], ["Ga", 0.6667, 0.8333, 0.1173], ["Ga", 0.5, 0.0, 0.1173], ["Ga", 0.6667, 0.3333, 0.1173], ["Ga", 0.8333, 0.6667, 0.1173], ["Ga", 0.8333, 0.1667, 0.1173], ["N", 0.1667, 0.6667, 0.1318], ["N", 0.3333, 1.0, 0.1318], ["N", 0.1667, 0.1667, 0.1318], ["N", 0.3333, 0.5, 0.1318], ["N", 0.5, 0.8333, 0.1318], ["N", 0.5, 0.3333, 0.1318], ["N", 0.6667, 0.6667, 0.1318], ["N", 0.8333, 1.0, 0.1318], ["N", 0.6667, 0.1667, 0.1318], ["N", 0.8333, 0.5, 0.1318], ["N", 0.0, 0.8333, 0.1318], ["N", 1.0, 0.3333, 0.1318], ["Ga", 0.1667, 0.6667, 0.1759], ["Ga", 0.3333, 1.0, 0.1759], ["Ga", 0.1667, 0.1667, 0.1759], ["Ga", 0.3333, 0.5, 0.1759], ["Ga", 0.5, 0.8333, 0.1759], ["Ga", 0.5, 0.3333, 0.1759], ["Ga", 0.6667, 0.6667, 0.1759], ["Ga", 0.8333, 1.0, 0.1759], ["Ga", 0.6667, 0.1667, 0.1759], ["Ga", 0.8333, 0.5, 0.1759], ["Ga", 0.0, 0.8333, 0.1759], ["Ga", 1.0, 0.3333, 0.1759], ["N", 0.0, 0.5, 0.1904], ["N", 0.1667, 0.8333, 0.1904], ["N", 0.0, 0.0, 0.1904], ["N", 0.1667, 0.3333, 0.1904], ["N", 0.3333, 0.6667, 0.1904], ["N", 0.3333, 0.1667, 0.1904], ["N", 0.5, 0.5, 0.1904], ["N", 0.6667, 0.8333, 0.1904], ["N", 0.5, 0.0, 0.1904], ["N", 0.6667, 0.3333, 0.1904], ["N", 0.8333, 0.6667, 0.1904], ["N", 0.8333, 0.1667, 0.1904], ["Ga", 0.0, 0.5, 0.2346], ["Ga", 0.1667, 0.8333, 0.2346], ["Ga", 0.0, 0.0, 0.2346], ["Ga", 0.1667, 0.3333, 0.2346], ["Ga", 0.3333, 0.6667, 0.2346], ["Ga", 0.3333, 0.1667, 0.2346], ["Ga", 0.5, 0.5, 0.2346], ["Ga", 0.6667, 0.8333, 0.2346], ["Ga", 0.5, 0.0, 0.2346], ["Ga", 0.6667, 0.3333, 0.2346], ["Ga", 0.8333, 0.6667, 0.2346], ["Ga", 0.8333, 0.1667, 0.2346], ["N", 0.1667, 0.6667, 0.249], ["N", 0.3333, 1.0, 0.249], ["N", 0.1667, 0.1667, 0.249], ["N", 0.3333, 0.5, 0.249], ["N", 0.5, 0.8333, 0.249], ["N", 0.5, 0.3333, 0.249], ["N", 0.6667, 0.6667, 0.249], ["N", 0.8333, 1.0, 0.249], ["N", 0.6667, 0.1667, 0.249], ["N", 0.8333, 0.5, 0.249], ["N", 0.0, 0.8333, 0.249], ["N", 1.0, 0.3333, 0.249], ["H", 0.3333, 1.0, 0.2721], ["H", 0.1667, 0.1667, 0.2721], ["H", 0.3333, 0.5, 0.2721], ["H", 0.5, 0.8333, 0.2721], ["H", 0.6667, 0.6667, 0.2721], ["H", 0.6667, 0.1667, 0.2721], ["H", 0.8333, 0.5, 0.2721], ["H", 0.0, 0.8333, 0.2721], ["H", 1.0, 0.3333, 0.2721], ["O", 0.6788, 0.1719, 0.9113], ["O", 0.7105, 0.8075, 0.8453], ["O", 0.8316, 0.4765, 0.9102], ["O", 0.3308, 0.1761, 0.9614], ["Hf", 0.1737, 0.6537, 0.704], ["Hf", 0.8276, 0.8473, 0.8824], ["O", 0.337, 0.623, 0.9571], ["Hf", 0.4386, 0.6906, 0.7581], ["O", 0.1948, 0.8522, 0.9577], ["O", 0.3546, 0.5333, 0.7933], ["O", 0.0205, 0.6759, 0.7249], ["Hf", 0.6321, 0.6374, 0.7049], ["O", 0.9806, 0.7957, 0.8839], ["O", 0.5629, 0.0812, 0.7924], ["O", 0.3462, 0.1626, 0.8601], ["O", 0.1161, 0.3105, 0.6743], ["O", 0.0119, 0.0309, 0.8608], ["O", 0.2122, 0.3323, 0.8478], ["Sm", 0.8348, 0.9656, 0.7444], ["O", 0.1449, 0.8099, 0.6767], ["Hf", 0.6278, 0.4115, 0.8195], ["Sm", 0.0682, 0.9461, 0.7863], ["O", 0.5213, 0.4726, 0.8486], ["O", 0.0576, 0.9748, 0.7352], ["O", 0.6086, 0.8125, 0.7329], ["O", 0.9682, 0.1869, 0.7252], ["Sm", 0.5228, 0.2616, 0.6984], ["O", 0.2777, 0.8955, 0.8905], ["O", 0.5297, 0.4827, 0.6746], ["O", 0.3342, 0.7099, 0.6746], ["Hf", 0.6965, 0.2228, 0.7631], ["O", 0.4987, 0.0641, 0.6699], ["O", 0.1973, 0.6247, 0.9031], ["Hf", 0.374, 0.3476, 0.879], ["O", 0.5439, 0.5306, 0.9591], ["O", 0.2024, 0.0611, 0.9104], ["O", 0.4784, 0.9441, 0.8459], ["O", 0.5572, 0.7942, 0.7934], ["O", 0.8725, 0.3759, 0.7355], ["Hf", 0.8417, 0.5678, 0.7486], ["Sm", 0.7092, 0.0033, 0.8173], ["Sm", 0.5214, 0.9132, 0.6988], ["O", 0.3382, 0.7681, 0.7338], ["O", 0.8153, 0.7421, 0.7309], ["Sm", 0.0021, 0.6117, 0.8198], ["O", 0.4386, 0.2547, 0.7977], ["O", 0.8253, 0.1407, 0.8546], ["O", 0.1713, 0.2732, 0.9046], ["O", 0.1646, 0.3274, 0.9613], ["O", 0.0841, 0.4879, 0.7921], ["O", 0.6808, 0.3475, 0.9598], ["Hf", 0.1617, 0.9758, 0.8693], ["O", 0.3199, 0.1825, 0.6739], ["O", 0.6369, 0.7985, 0.6761], ["Hf", 0.4314, 0.0782, 0.8256], ["O", 0.374, 0.5103, 0.9063], ["O", 0.8223, 0.687, 0.6753], ["Hf", 0.9554, 0.3204, 0.6956], ["O", 0.5182, 0.0072, 0.9576], ["Hf", 0.212, 0.5023, 0.8292], ["Hf", 0.6817, 0.5062, 0.9311], ["O", 0.0197, 0.4014, 0.849], ["Hf", 0.9907, 0.8242, 0.7], ["Sm", 0.7978, 0.3261, 0.8696], ["Hf", 0.0381, 0.3412, 0.7612], ["Hf", 0.3957, 0.3755, 0.7693], ["O", 0.6047, 0.2422, 0.8419], ["O", 0.1379, 0.4754, 0.7258], ["Hf", 0.5488, 0.6492, 0.8237], ["O", 0.6496, 0.8382, 0.9592], ["O", 0.1817, 0.2813, 0.7668], ["Hf", 0.3557, 0.778, 0.874], ["O", 0.0118, 0.9915, 0.6764], ["O", 0.5194, 0.8312, 0.9062], ["O", 0.7536, 0.4141, 0.7829], ["O", 0.8187, 0.159, 0.9607], ["O", 0.6847, 0.6741, 0.9079], ["O", 0.4611, 0.5424, 0.7365], ["O", 0.381, 0.2553, 0.7345], ["Sm", 0.1742, 0.187, 0.7085], ["O", 0.8824, 0.9607, 0.791], ["Sm", 0.4215, 0.0945, 0.9251], ["Hf", 0.0201, 0.2226, 0.8704], ["O", 0.7992, 0.1795, 0.6724], ["Hf", 0.1547, 0.1506, 0.9429], ["Sm", 0.059, 0.708, 0.9242], ["O", 0.8317, 0.9966, 0.9067], ["Hf", 0.183, 0.4614, 0.9264], ["O", 0.0225, 0.4902, 0.9571], ["O", 0.9936, 0.0, 0.9612], ["O", 0.8384, 0.1744, 0.7766], ["O", 0.5103, 0.3402, 0.9084], ["O", 0.4001, 0.634, 0.851], ["O", 0.2074, 0.6814, 0.8402], ["Hf", 0.5129, 0.6697, 0.9324], ["O", 0.8518, 0.6477, 0.9568], ["O", 0.5942, 0.125, 0.727], ["O", 0.8037, 0.5113, 0.8434], ["O", 0.9511, 0.7132, 0.7828], ["Hf", 0.8401, 0.3308, 0.9389], ["O", 0.208, 0.9433, 0.8243], ["O", 0.5926, 0.5395, 0.7911], ["Hf", 0.6778, 0.0017, 0.9311], ["O", 0.0178, 0.507, 0.674], ["O", 0.6721, 0.4756, 0.7227], ["O", 0.9751, 0.3252, 0.9071]]}, "definitions": "The barrier for holes is the channel's valence edge less the insulator's, and that for electrons is the insulator's conduction edge less the channel's. By our own rule, the glass's valence edge passes over one filled level for every 20 anions, which in oxides usually puts it 0.2 to 0.7 eV under the highest, and with nitrogen can put it further. Its conduction edge passes over up to as many empty levels that are spread over fewer than ten atoms.", "run_times": ["r²SCAN and HSE06 on the channel's crystal in our DFT code (4 atoms): 11 s on 16 vCPUs (Intel Xeon).", "melt, quench and vibrations of the glass with PET-MAD, 6 runs (97 atoms): 1,700 to 1,896 s each on 4 vCPUs (AMD EPYC).", "r²SCAN relaxation of the glass in our DFT code, 6 runs (97 atoms): 146 to 876 s each on 16 vCPUs (AMD EPYC, Intel Xeon).", "levels of the glass in our DFT code, once with HSE06 and twice with dielectric-dependent PBE0, 6 runs (97 atoms): 410 to 712 s each on 16 vCPUs (AMD EPYC, Intel Xeon).", "melt and quench of the insulator on the channel with PET-MAD, 10 runs (274 atoms): 777 to 2,277 s each on 16 vCPUs (AMD EPYC, Intel Xeon).", "r²SCAN relaxation of the stack in our DFT code, 10 runs (364 atoms): 471 to 850 s each on 16 vCPUs (AMD EPYC, Intel Xeon)."]}